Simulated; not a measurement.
{"material": "amorphous SiO₂/largely crystalline HfO₂ with an oxide layer of 75% Nb and 25% Y", "family": "dipole layers between amorphous silica and largely crystalline hafnia", "design": {"dopant": "Y", "codopant": "Nb", "share": 75}, "added_cations_1e14_per_cm2": {"Nb": 5.44, "Y": 1.81}, "method": "Learned potentials made this structure. NEP89 quenched the two films, and PET-MAD relaxed them, and then, with every mass set to 25 u, melted the middle of the stack at 5000 K, held it at 3200 K for 4.5 ps, cooled it to 1400 K in 9 ps and then to 100 K, and relaxed it. r²SCAN at 500 eV (PAW, Γ point, dipole correction) then relaxed it for up to 12 steps, towards 0.12 eV/Å. Atoms tagged 0 stayed where the potentials put them, and those tagged 2 moved as one body. The undoped stacks' and crystalline oxides' values were calculated beforehand in the DFT code, with the same PAW files. A threshold shift is the vacuum step of a blank, which is the same stack with a layer of HfO₂, less this stack's.", "check_against_measurements": "This method missed its check: for six elements, differences between mean shifts were 0.32 V off, where 0.25 was allowed and predicting no change gives 0.44. That supports a large change's direction, and not its size. The other quantities are unchecked. No measured shift was compared for Nb. Measured with Y alone, in other stacks: −0.14 V for 0.1 nm of its oxide, and −0.22 V for 0.7 nm (Zheng et al., IEEE Transactions on Electron Devices, 2022).", "limits": "There is no silicon channel, gate metal or fixed charge, and the layer was put at the interface by hand. The potentials have no explicit long-range electrostatics. PET-MAD's energies favour large dipoles more than r²SCAN's do, so it probably exaggerates differences between layers. The slab's free faces can set its gap. The melt's height is fixed by an assumed volume for each oxide, which the added thickness mostly repeats.", "note": "This is one small glass. Its step scatters from glass to glass by 0.6 to 1.2 V, depending on the layer, so only the mean of many is a prediction. A state's shares are as the DFT code divides it among the atoms, and another division would give other shares.", "zero_of_the_shifts": "The blank only adds HfO₂ to HfO₂, which should shift nothing, yet its vacuum step lies 0.26 ± 0.05 V from that of the stack with no layer, for an unknown cause. So the zero of these shifts is unsure by about that much, and those from the blank were mostly more negative than the measured ones. This layer's mean shift is negative from the blank and positive from the stack with no layer, so the calculation doesn't show which way it moves a threshold.", "threshold_shift_of_all_cells_V": {"mean": -0.268, "standard_error": 0.062, "cells": 126, "mean_from_the_stack_with_no_layer": 0.007}, "r2SCAN": {"vacuum_step_hafnia_less_silica_eV": -0.924, "slab_gap_eV": 3.26, "highest_filled_state_shares": {"O": 0.95, "Si": 0.0, "Hf": 0.04, "Nb": 0.01, "Y": 0.0}, "lowest_empty_state_shares": {"O": 0.34, "Si": 0.0, "Hf": 0.04, "Nb": 0.61, "Y": 0.01}, "threshold_shift_V": -0.596, "largest_force_left_eV_per_angstrom": 0.101, "dopants": {"Nb": {"effective_coordination_number": 4.84, "oxygen_bond_angstrom": 1.934, "share_of_its_oxygens_on_Si": 0.12, "share_of_its_oxygens_on_Hf": 0.62}, "Y": {"effective_coordination_number": 6.13, "oxygen_bond_angstrom": 2.286, "share_of_its_oxygens_on_Si": 0.0, "share_of_its_oxygens_on_Hf": 0.64}}, "Si_O_Si_bridges": 46, "oxygens_on_one_Si": 4, "O_O_bonds": 0}, "structure_from_the_learned_potentials": {"cell_angstrom": [10.5, 10.5, 30.0], "elements": "O Si O Si O O O Si O O Si Si O O Si Si O Si O Si O O O O O O Si O O Si Si O Si O O O O O O O O O Si O Si Si Si Si O O O O O O O O Si Si O O O O Si Si O O Si O O O O Si O O Hf O Hf O O O O O O O Hf Hf O Hf O O O O O O O O O O O Hf O Hf O O O Hf Hf O Hf O Hf O O O O Hf O O O O O Hf Hf Hf O Hf O Hf O O O O O Hf Hf O Hf Hf Hf O Hf O Hf O O O O O O Nb Y O O Y Nb Nb O O O O O O O O Nb O Nb O O Nb", "tags": "10011010111001110001011000111001110010000001100101111000100010110011111012112111111111122212211122222221211122212221212122211111222121122221112211111111111111111111111111", "positions_angstrom": [[5.908, 1.247, 12.417], [8.084, 5.656, 6.743], [2.458, 1.23, 7.939], [0.727, 1.699, 12.259], [4.267, 6.066, 10.037], [4.621, 7.228, 5.648], [2.52, 3.069, 9.967], [8.967, 0.831, 7.327], [3.906, 7.105, 12.33], [5.684, 8.061, 10.496], [3.001, 3.435, 11.463], [7.81, 8.662, 6.944], [7.625, 8.585, 8.577], [8.326, 6.703, 10.61], [2.416, 6.468, 12.158], [6.54, 9.143, 9.692], [8.011, 5.58, 8.371], [2.859, 3.557, 5.91], [8.404, 7.239, 6.416], [7.856, 6.411, 12.118], [5.014, 1.647, 7.386], [8.194, 7.807, 12.83], [9.979, 2.753, 12.214], [6.356, 9.006, 6.312], [0.539, 3.223, 8.107], [4.599, 8.04, 8.111], [5.956, 2.516, 11.406], [9.354, 4.334, 10.27], [6.266, 6.059, 12.06], [5.016, 5.669, 6.062], [3.93, 6.607, 8.537], [7.095, 9.954, 11.0], [1.229, 7.385, 9.38], [2.474, 4.879, 11.901], [9.648, 1.973, 6.378], [4.716, 5.544, 7.64], [0.698, 0.758, 10.907], [10.43, 6.488, 9.095], [6.643, 5.344, 5.978], [5.637, 10.237, 8.901], [2.336, 6.854, 8.295], [2.965, 3.714, 7.521], [6.07, 1.26, 8.532], [7.38, 3.209, 11.686], [5.069, 6.803, 11.254], [10.417, 3.417, 6.589], [4.815, 8.59, 6.582], [9.205, 9.055, 12.549], [9.85, 0.458, 8.622], [9.632, 9.281, 10.989], [8.252, 10.401, 13.127], [2.208, 2.356, 12.366], [1.662, 7.177, 10.924], [3.967, 4.629, 5.315], [7.546, 1.38, 7.885], [0.984, 8.976, 9.187], [6.683, 10.342, 12.536], [3.644, 0.997, 6.797], [3.87, 9.921, 6.367], [9.304, 4.615, 6.358], [4.606, 3.369, 11.689], [1.226, 3.705, 5.606], [9.074, 5.762, 9.553], [8.875, 3.816, 11.732], [8.76, 9.914, 6.539], [3.258, 1.998, 5.55], [0.031, 10.135, 9.893], [5.876, 9.383, 13.558], [5.928, 2.174, 9.835], [8.696, 5.137, 12.693], [1.842, 8.964, 18.53], [2.073, 2.758, 8.474], [6.379, 1.824, 18.497], [3.203, 9.121, 22.863], [0.047, 3.976, 19.954], [1.17, 5.33, 20.911], [1.451, 8.007, 23.149], [3.462, 10.448, 16.43], [3.553, 7.882, 15.464], [8.224, 7.784, 21.052], [1.833, 0.102, 20.506], [3.757, 1.683, 18.44], [4.936, 2.517, 21.056], [4.378, 8.983, 18.298], [3.13, 1.689, 20.472], [3.088, 8.888, 20.041], [6.638, 6.895, 18.788], [10.202, 0.094, 24.252], [8.45, 4.192, 24.678], [4.949, 4.191, 24.685], [8.928, 9.26, 16.329], [8.453, 1.386, 24.627], [1.453, 9.446, 24.675], [5.167, 8.174, 21.074], [3.191, 3.759, 19.733], [8.994, 5.346, 20.611], [10.201, 9.121, 22.862], [8.45, 9.443, 24.678], [4.951, 6.634, 24.628], [3.203, 5.341, 24.254], [10.198, 1.344, 22.667], [3.203, 0.09, 24.254], [1.448, 6.635, 24.62], [8.446, 10.417, 20.965], [1.447, 1.387, 24.624], [8.395, 1.853, 18.016], [7.668, 8.118, 17.465], [2.946, 5.655, 16.6], [6.701, 0.092, 24.254], [3.204, 3.872, 22.863], [8.45, 2.756, 23.152], [7.106, 4.154, 19.623], [6.697, 3.872, 22.864], [3.203, 1.344, 22.672], [4.952, 9.442, 24.681], [9.521, 0.102, 14.976], [6.696, 6.595, 22.672], [1.415, 7.976, 21.06], [6.699, 9.123, 22.862], [1.246, 2.531, 21.008], [10.201, 6.594, 22.667], [8.45, 8.007, 23.151], [6.7, 5.34, 24.256], [10.209, 0.733, 20.602], [3.326, 6.86, 19.414], [10.169, 7.016, 20.403], [8.733, 3.728, 17.504], [0.203, 9.295, 17.643], [1.454, 4.193, 24.677], [3.202, 6.595, 22.67], [4.955, 1.385, 24.63], [9.46, 8.196, 18.798], [8.452, 6.632, 24.622], [3.158, 5.518, 20.784], [7.025, 6.031, 20.554], [10.202, 3.87, 22.862], [4.951, 8.004, 23.153], [1.453, 2.756, 23.15], [10.202, 5.341, 24.251], [2.729, 2.463, 15.499], [6.609, 9.654, 20.656], [9.925, 0.511, 18.563], [4.95, 2.754, 23.154], [6.7, 1.346, 22.67], [5.835, 0.098, 16.257], [4.651, 0.047, 20.22], [3.488, 10.337, 13.962], [1.662, 6.726, 13.546], [5.171, 5.158, 20.741], [4.772, 9.335, 15.185], [4.622, 6.792, 17.575], [0.578, 5.134, 15.668], [6.861, 9.74, 18.657], [2.76, 3.602, 17.408], [5.454, 3.493, 19.392], [5.002, 0.22, 17.979], [0.767, 7.787, 16.298], [8.585, 1.434, 16.107], [0.765, 3.47, 18.181], [8.569, 6.428, 16.691], [4.887, 4.455, 17.876], [0.622, 1.057, 13.755], [6.034, 8.022, 16.237], [10.286, 9.096, 13.686], [9.826, 5.168, 17.078], [0.039, 5.853, 18.678], [1.861, 6.678, 15.441], [0.746, 0.132, 16.086], [9.208, 2.422, 20.127], [2.318, 0.766, 15.092]]}, "structure_after_r2SCAN": {"cell_angstrom": [10.5, 10.5, 30.0], "elements": "O Si O Si O O O Si O O Si Si O O Si Si O Si O Si O O O O O O Si O O Si Si O Si O O O O O O O O O Si O Si Si Si Si O O O O O O O O Si Si O O O O Si Si O O Si O O O O Si O O Hf O Hf O O O O O O O Hf Hf O Hf O O O O O O O O O O O Hf O Hf O O O Hf Hf O Hf O Hf O O O O Hf O O O O O Hf Hf Hf O Hf O Hf O O O O O Hf Hf O Hf Hf Hf O Hf O Hf O O O O O O Nb Y O O Y Nb Nb O O O O O O O O Nb O Nb O O Nb", "tags": "10011010111001110001011000111001110010000001100101111000100010110011111012112111111111122212211122222221211122212221212122211111222121122221112211111111111111111111111111", "positions_angstrom": [[5.96, 1.275, 12.412], [8.084, 5.656, 6.743], [2.458, 1.23, 7.939], [0.738, 1.725, 12.202], [4.302, 6.089, 10.034], [4.621, 7.228, 5.648], [2.54, 3.088, 9.951], [8.967, 0.831, 7.327], [3.917, 7.122, 12.324], [5.7, 8.093, 10.512], [3.025, 3.453, 11.446], [7.81, 8.662, 6.944], [7.625, 8.585, 8.577], [8.319, 6.718, 10.602], [2.431, 6.487, 12.124], [6.553, 9.158, 9.689], [8.011, 5.58, 8.371], [2.859, 3.557, 5.91], [8.404, 7.239, 6.416], [7.875, 6.433, 12.123], [5.014, 1.647, 7.386], [8.238, 7.822, 12.828], [9.986, 2.767, 12.162], [6.356, 9.006, 6.312], [0.539, 3.223, 8.107], [4.599, 8.04, 8.111], [5.974, 2.535, 11.396], [9.362, 4.351, 10.25], [6.283, 6.092, 12.078], [5.016, 5.669, 6.062], [3.93, 6.607, 8.537], [7.138, 9.998, 10.955], [1.227, 7.39, 9.367], [2.502, 4.899, 11.872], [9.648, 1.973, 6.378], [4.716, 5.544, 7.64], [0.719, 0.78, 10.859], [10.43, 6.488, 9.095], [6.643, 5.344, 5.978], [5.637, 10.237, 8.901], [2.336, 6.854, 8.295], [2.965, 3.714, 7.521], [6.07, 1.26, 8.532], [7.384, 3.256, 11.657], [5.091, 6.829, 11.261], [10.417, 3.417, 6.589], [4.815, 8.59, 6.582], [9.25, 9.067, 12.544], [9.85, 0.458, 8.622], [9.65, 9.288, 10.976], [8.283, 10.414, 13.091], [2.22, 2.372, 12.33], [1.689, 7.191, 10.89], [3.967, 4.629, 5.315], [7.546, 1.38, 7.885], [0.984, 8.976, 9.187], [6.72, 10.36, 12.493], [3.644, 0.997, 6.797], [3.87, 9.921, 6.367], [9.304, 4.615, 6.358], [4.624, 3.384, 11.679], [1.226, 3.705, 5.606], [9.07, 5.778, 9.552], [8.883, 3.84, 11.71], [8.76, 9.914, 6.539], [3.258, 1.998, 5.55], [0.038, 10.138, 9.883], [5.897, 9.363, 13.446], [5.931, 2.18, 9.828], [8.727, 5.157, 12.674], [1.903, 9.039, 18.364], [2.073, 2.758, 8.474], [6.389, 1.849, 18.353], [3.183, 9.18, 22.695], [0.023, 4.026, 19.792], [1.154, 5.365, 20.762], [1.43, 8.066, 22.981], [3.521, 10.466, 16.295], [3.529, 7.91, 15.383], [8.168, 7.856, 20.877], [1.841, 0.136, 20.366], [3.767, 1.71, 18.28], [4.917, 2.556, 20.898], [4.44, 8.993, 18.151], [3.127, 1.721, 20.304], [3.108, 8.913, 19.895], [6.648, 6.918, 18.63], [10.181, 0.153, 24.084], [8.43, 4.25, 24.51], [4.929, 4.25, 24.517], [8.951, 9.304, 16.21], [8.432, 1.445, 24.458], [1.433, 9.504, 24.507], [5.142, 8.202, 20.907], [3.193, 3.792, 19.566], [8.976, 5.398, 20.46], [10.18, 9.18, 22.694], [8.429, 9.502, 24.509], [4.93, 6.693, 24.46], [3.182, 5.4, 24.086], [10.178, 1.403, 22.499], [3.183, 0.15, 24.086], [1.428, 6.694, 24.452], [8.457, 10.469, 20.806], [1.427, 1.446, 24.456], [8.41, 1.898, 17.932], [7.692, 8.134, 17.302], [2.987, 5.647, 16.437], [6.681, 0.151, 24.086], [3.183, 3.93, 22.695], [8.429, 2.815, 22.984], [7.095, 4.173, 19.51], [6.677, 3.931, 22.696], [3.182, 1.404, 22.504], [4.931, 9.501, 24.513], [9.557, 0.177, 14.914], [6.675, 6.654, 22.504], [1.401, 8.023, 20.889], [6.678, 9.182, 22.694], [1.234, 2.576, 20.836], [10.18, 6.653, 22.499], [8.429, 8.066, 22.983], [6.679, 5.399, 24.088], [10.237, 0.776, 20.463], [3.315, 6.881, 19.255], [10.158, 7.056, 20.255], [8.743, 3.788, 17.451], [0.23, 9.327, 17.53], [1.433, 4.252, 24.509], [3.182, 6.654, 22.502], [4.934, 1.444, 24.462], [9.463, 8.228, 18.657], [8.432, 6.692, 24.453], [3.143, 5.545, 20.629], [6.997, 6.063, 20.403], [10.182, 3.928, 22.694], [4.931, 8.063, 22.985], [1.432, 2.815, 22.982], [10.182, 5.4, 24.083], [2.792, 2.458, 15.345], [6.662, 9.642, 20.488], [9.95, 0.542, 18.44], [4.93, 2.813, 22.986], [6.679, 1.405, 22.502], [5.89, 0.079, 16.124], [4.662, 0.082, 20.05], [3.496, 10.307, 13.829], [1.623, 6.754, 13.47], [5.153, 5.193, 20.597], [4.797, 9.324, 15.085], [4.639, 6.793, 17.426], [0.608, 5.119, 15.534], [6.899, 9.772, 18.498], [2.77, 3.615, 17.243], [5.449, 3.517, 19.24], [5.026, 0.238, 17.845], [0.744, 7.737, 16.262], [8.629, 1.512, 16.02], [0.774, 3.534, 18.022], [8.588, 6.452, 16.527], [4.908, 4.468, 17.721], [0.631, 1.081, 13.681], [6.05, 8.004, 16.072], [10.35, 9.127, 13.652], [9.846, 5.196, 16.939], [0.033, 5.902, 18.534], [1.855, 6.686, 15.354], [0.8, 0.14, 15.985], [9.21, 2.459, 19.98], [2.361, 0.763, 14.955]]}, "run_times": ["melt and quench of 2 cells with the learned potential PET-MAD, 64 runs (170 atoms): 3,307 to 7,091 s each on 4 vCPUs (AMD EPYC, Intel Xeon).", "r²SCAN relaxation, 127 runs (170 atoms): 112 to 1,051 s each on 16 vCPUs (AMD EPYC, Intel Xeon).", "HSE06 single point, 4 runs (170 atoms): 429 to 949 s each on 16 vCPUs (AMD EPYC, Intel Xeon)."]}